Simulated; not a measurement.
{"formula": "BaYMn2O5", "space_group": "P4/mmm", "property": "magnetocrystalline anisotropy and orbital moments", "method": {"name": "r²SCAN with spin–orbit coupling, by second variation with a local stand-in for r²SCAN's exchange–correlation kernel in the spins' response", "program": "dft", "known_error": "On 20 ferromagnetic metals in our tests, given their measured structures and orders, it had the measured easy direction for 15 and the anisotropy constant within a factor of two for 10, but another order can reverse its sign."}, "notes": ["These values belong to the calculated collinear order, which may well not be the real one, and another order would have others.", "The finest k-mesh has 3,456 points, with 75 empty bands and a smearing of 0.1 eV.", "In the calculated order, spins are opposed in all of the Mn–Mn pairs at 3.53 Å and in none at 3.93 Å. The real crystal's pattern can be another.", "An element's sites are numbered as they come in the structure.", "The remaining notes are on the crystal's structure and ground state.", "A measured crystal that otherwise matches it is reported with a distortion to a lower symmetry, which the calculated one lacks.", "r²SCAN+U can choose the wrong magnetic order, or give one to a crystal that really has none."], "caution": "The crystal's structure or ground state is in some doubt; see the notes after the results.", "structure": {"cell": {"a": 3.933, "c": 7.602}, "sites": [["Ba", "1a", 0, 0, 0], ["Y", "1b", 0, 0, 0.5], ["Mn", "2h", 0.5, 0.5, 0.268], ["O", "1c", 0.5, 0.5, 0], ["O", "4i", 0, 0.5, 0.3154]], "relaxed_in": "r²SCAN+U (U = 1.7 eV on Mn)", "starting_structure": "a calculated one from the Materials Project"}, "values": {"anisotropy_constant_MJ_per_m3": null}, "ground_state": {"method": "r²SCAN+U", "program": "dft", "energy_above_hull_meV_per_atom": 0, "magnetic_order": "antiferromagnetic", "kind_of_order_is_decided_in_this_method": false}, "notes_on_the_results": {"notes": ["None of the figures below is given as a value, since it is an oxide or a halide that comes out as a metal, which is often false and then spoils the anisotropy.", "Spin–orbit coupling is added to the collinear state by second variation. In r²SCAN the spin moments within atomic spheres are Mn ±3.57, O2 ±0.05 μB. This calculation leaves out the U, so its moments and gap differ from the ground state's.", "The spins come out lying in the plane at right angles to c. Along c they cost 0.0022 meV per magnetic atom more, so K = −0.006 MJ/m³, to within about 0.098 from the k-points and their smearing.", "Orbital moments within atomic spheres, in second variation, with the spins along c and then along a, and positive where parallel to the atom's spin: Mn −0.014 and −0.004 μB.", "The remaining notes are on the crystal's structure and ground state.", "The Mn ions lie on a symmetry axis and, by a rough count from the net moment, may have their d level partly filled, and no run started from a Jahn–Teller distortion that alternates from ion to ion. So r²SCAN+U could have missed a gap that needs such a distortion, or an order of the orbitals or charges.", "The crystal comes out as a metal with its U, which suits insulators: a U favours moments, and an order of charges or orbitals that would open a gap can be missed."]}, "run_times": {"this_property": ["r²SCAN single point with force-theorem magnetic anisotropy (9 atoms, 432 k-points, spin-polarised): 44 s on 4 vCPUs (AMD EPYC).", "r²SCAN single point with force-theorem magnetic anisotropy (9 atoms, 432 k-points, 3,456-point k-mesh for the non-self-consistent bands, spin-polarised): 49 s on 16 vCPUs (AMD EPYC).", "pymatgen, Ewald sums of magnetic dipoles: 1 s on 4 vCPUs (AMD EPYC).", "Together these used 16 vCPU-minutes."]}}